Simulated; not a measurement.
{"series": "P on Mg's site in MgO, at each charge, as a scatterer of heat", "what_changes": "the charge", "about": "These values are gathered from the members' own records, and the series may have further members that aren't given here. A pair of members is compared in the methods that have both. The methods disagree on it if two put it in opposite orders, each by more than any stated margin, and it's otherwise too close to tell if one is within that margin. Signs are counted likewise. A percentage is null where the mean size is within the margin. Agreement between methods doesn't show that they're right.", "quantities": [{"quantity": "the thermal resistivity that 1e20 defects per cm³ add at 300 K, in m K/kW", "methods_and_checks": ["Each value is from VASP's force constants in that method, our T-matrix for one defect, and phono3py's Boltzmann equation, with our own sum over the three lowest branches. HSE06 and PBEsol take part of their force constants from r²SCAN, so the three aren't independent. Scattering by free carriers is left out, and for dopants that give them the measured added resistivity is typically four times r²SCAN's. For other impurities r²SCAN's is typically off by a factor of 1.6, either way. Both missed our pass mark of 1.5. Defects nearly always lower the conductivity, so the tally of signs says little here."], "members": [{"member": "a charge of +3", "r²SCAN": 6.01, "HSE06": 5.73, "PBEsol": 6.31}, {"member": "a charge of +1", "r²SCAN": 7.5, "HSE06": 7.56, "PBEsol": 6.85}], "agreement": {"all methods": {"on_each_member's_sign": {"agree": 2, "disagree": 0}, "on_each_pair's_order": {"agree": 1, "disagree": 0}}, "HSE06 against r²SCAN": {"on_each_member's_sign": {"agree": 2, "disagree": 0}, "on_each_pair's_order": {"agree": 1, "disagree": 0}, "mean_difference": -0.11, "mean_absolute_difference_as_percent_of_the_mean_size": 2.5, "mean_absolute_difference_in_changes_between_members_as_percent_of_their_mean_size": 22.8}, "PBEsol against r²SCAN": {"on_each_member's_sign": {"agree": 2, "disagree": 0}, "on_each_pair's_order": {"agree": 1, "disagree": 0}, "mean_difference": -0.175, "mean_absolute_difference_as_percent_of_the_mean_size": 7.0, "mean_absolute_difference_in_changes_between_members_as_percent_of_their_mean_size": 63.8}}}, {"quantity": "the fall in the conductivity, as a mean over directions, at 300 K with 1e20 defects per cm³, in per cent", "methods_and_checks": ["Each value is from VASP's force constants in that method, our T-matrix for one defect, and phono3py's Boltzmann equation, with our own sum over the three lowest branches. HSE06 and PBEsol take part of their force constants from r²SCAN, so the three aren't independent. Scattering by free carriers is left out, and for dopants that give them the measured added resistivity is typically four times r²SCAN's. For other impurities r²SCAN's is typically off by a factor of 1.6, either way. Both missed our pass mark of 1.5. Defects nearly always lower the conductivity, so the tally of signs says little here."], "members": [{"member": "a charge of +3", "r²SCAN": 23.2, "HSE06": 22.7, "PBEsol": 24.2}, {"member": "a charge of +1", "r²SCAN": 27.4, "HSE06": 27.9, "PBEsol": 25.7}], "agreement": {"margin": 1.0, "all methods": {"on_each_member's_sign": {"agree": 2, "disagree": 0}, "on_each_pair's_order": {"agree": 1, "disagree": 0}}, "HSE06 against r²SCAN": {"on_each_member's_sign": {"agree": 2, "disagree": 0}, "on_each_pair's_order": {"agree": 1, "disagree": 0}, "mean_difference": 0.0, "mean_absolute_difference_as_percent_of_the_mean_size": 2.0, "mean_absolute_difference_in_changes_between_members_as_percent_of_their_mean_size": 23.8}, "PBEsol against r²SCAN": {"on_each_member's_sign": {"agree": 2, "disagree": 0}, "on_each_pair's_order": {"agree": 1, "disagree": 0}, "mean_difference": -0.35, "mean_absolute_difference_as_percent_of_the_mean_size": 5.3, "mean_absolute_difference_in_changes_between_members_as_percent_of_their_mean_size": 64.3}}}, {"quantity": "the guest's mean stiffness against being moved alone, as a change in per cent from that of the atom that it replaces", "methods_and_checks": ["Each value is from VASP's force constants in that method, our T-matrix for one defect, and phono3py's Boltzmann equation, with our own sum over the three lowest branches. HSE06 and PBEsol take part of their force constants from r²SCAN, so the three aren't independent. Scattering by free carriers is left out, and for dopants that give them the measured added resistivity is typically four times r²SCAN's. For other impurities r²SCAN's is typically off by a factor of 1.6, either way. Both missed our pass mark of 1.5."], "members": [{"member": "a charge of +3", "r²SCAN": 166.0, "HSE06": 189.0, "PBEsol": 173.0}, {"member": "a charge of +1", "r²SCAN": 81.0, "HSE06": 104.0, "PBEsol": 66.0}], "agreement": {"margin": 2.0, "all methods": {"on_each_member's_sign": {"agree": 2, "disagree": 0}, "on_each_pair's_order": {"agree": 1, "disagree": 0}}, "HSE06 against r²SCAN": {"on_each_member's_sign": {"agree": 2, "disagree": 0}, "on_each_pair's_order": {"agree": 1, "disagree": 0}, "mean_difference": 23.0, "mean_absolute_difference_as_percent_of_the_mean_size": 18.6, "mean_absolute_difference_in_changes_between_members_as_percent_of_their_mean_size": 0.0}, "PBEsol against r²SCAN": {"on_each_member's_sign": {"agree": 2, "disagree": 0}, "on_each_pair's_order": {"agree": 1, "disagree": 0}, "mean_difference": -4.0, "mean_absolute_difference_as_percent_of_the_mean_size": 8.9, "mean_absolute_difference_in_changes_between_members_as_percent_of_their_mean_size": 25.9}}}]}